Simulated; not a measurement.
{"material": "amorphous Bi₆₈Ga₂₂Pb₁₀ oxide", "nominal_atomic_percent": {"Bi": 27.76, "Ga": 8.98, "O": 59.18, "Pb": 4.08}, "how_its_cells_were_made": "The learned potential PET-MAD-S 1.6 cooled 6 melts of about 100 atoms (starting temperature 3700 to 4100 K) at 82 to 90 K/ps, with its pressure corrected to DFT's, to 45% of their starting temperature, and then to 300 K in a few ps. VASP, in r²SCAN+rVV10 without spin, then relaxed each glass's atoms and volume at 0 K. Springs kept the hot anions from pairing. So fast a quench leaves more disorder than a real glass has, and the composition may really crystallise or unmix.", "cell": "Number 3 of 6. One cell's values scatter about the glass's.", "atoms_in_the_cell": {"Bi": 29, "Ga": 9, "O": 61, "Pb": 4}, "structure": {"method": "A learned potential's quench, last relaxed in r²SCAN+rVV10 by our DFT code.", "cubic_cell_side_angstrom": 12.351, "positions_angstrom": {"Bi": [[11.69, 2.6, 11.09], [12.22, 5.86, 1.97], [4.23, 6.8, 7.99], [0.57, 0.09, 6.4], [3.93, 10.51, 7.33], [10.11, 8.33, 8.46], [0.67, 6.02, 10.69], [8.35, 7.41, 5.39], [11.69, 6.3, 6.02], [12.0, 2.62, 3.77], [10.25, 3.12, 6.89], [5.84, 3.71, 6.94], [6.28, 0.21, 9.25], [2.92, 7.17, 1.27], [5.96, 2.31, 12.24], [7.52, 2.21, 2.77], [5.23, 8.94, 3.93], [8.72, 4.99, 12.11], [1.74, 3.8, 7.89], [12.3, 11.11, 9.94], [8.01, 10.47, 2.57], [2.95, 0.69, 10.76], [4.22, 2.72, 4.05], [3.19, 9.09, 10.94], [6.06, 5.42, 2.87], [4.71, 5.41, 11.05], [1.25, 0.4, 1.54], [9.15, 10.88, 5.91], [1.16, 8.28, 8.02]], "Ga": [[9.18, 7.2, 2.04], [7.54, 5.93, 9.06], [3.85, 1.32, 7.37], [10.22, 0.46, 8.53], [8.32, 2.85, 9.49], [6.0, 12.27, 5.19], [11.24, 11.54, 3.41], [9.53, 4.59, 4.08], [6.57, 8.91, 7.59]], "O": [[3.27, 0.86, 0.6], [11.97, 10.67, 1.98], [4.65, 4.77, 8.38], [6.01, 10.99, 3.85], [2.05, 6.51, 8.9], [9.45, 11.67, 3.87], [5.63, 3.11, 2.3], [9.06, 6.82, 9.41], [2.57, 6.16, 11.7], [12.07, 11.15, 5.01], [0.27, 8.86, 9.78], [4.99, 6.65, 0.38], [6.08, 1.64, 4.49], [7.37, 11.87, 6.31], [11.59, 1.15, 9.58], [5.1, 0.36, 11.12], [10.33, 11.05, 8.96], [4.02, 12.23, 8.68], [8.34, 9.09, 7.31], [8.71, 1.44, 8.35], [9.57, 6.55, 3.72], [9.91, 5.19, 5.9], [2.56, 5.36, 2.18], [7.75, 4.32, 3.67], [9.9, 2.8, 4.85], [2.33, 11.06, 10.98], [5.51, 1.94, 8.14], [0.78, 11.06, 7.98], [4.97, 4.57, 4.59], [9.41, 8.99, 1.79], [7.16, 1.9, 10.52], [11.0, 0.89, 6.85], [6.49, 7.02, 7.93], [6.41, 9.0, 2.07], [4.7, 7.2, 9.99], [6.98, 5.47, 10.81], [10.82, 4.08, 2.77], [11.54, 0.91, 2.71], [3.87, 2.86, 6.27], [4.97, 9.77, 11.74], [6.42, 7.18, 4.2], [5.43, 9.07, 6.12], [5.63, 10.12, 8.54], [8.28, 9.38, 4.5], [0.82, 3.92, 9.93], [11.79, 6.66, 8.08], [1.28, 2.51, 2.23], [0.31, 4.69, 0.26], [4.34, 0.04, 6.02], [12.31, 3.84, 6.68], [7.71, 4.21, 8.38], [10.57, 6.63, 0.93], [7.77, 6.32, 1.3], [0.63, 0.91, 11.99], [10.43, 8.0, 6.24], [3.07, 9.07, 8.82], [6.64, 0.78, 1.14], [9.73, 3.51, 10.44], [2.11, 1.75, 8.03], [0.79, 7.62, 0.95], [7.78, 3.34, 0.68]], "Pb": [[4.89, 11.57, 0.97], [6.61, 8.22, 12.27], [2.36, 3.69, 0.7], [11.38, 9.17, 0.53]]}}, "density": {"method": "The volume that VASP's r²SCAN+rVV10 gave after the learned potential's quench.", "known_error": "It was 4% from the measured density (root mean square) in 45 oxide glasses and dense films.", "g_per_cm3": 7.49}, "thermal_conductivity": {"method": "Calculated by the harmonic theory of Allen and Feldman, in r²SCAN+rVV10 without spin, by our plane-wave PAW DFT code. That relaxed the cell's atoms again at its volume, to 0.003 eV/Å, and found its force constants by perturbation theory, at 500 eV and Γ. They were interpolated to 4×4×4 wavevectors, with the long-ranged forces of the Born charges. A mode's diffusivity sums its couplings to the others by the heat flux, and we gave that sum's delta function a Gaussian's standard deviation of 0.75 meV, which is four spacings of the lower half of the modes. The modes have Bose–Einstein statistics, and the structure is frozen at every temperature. Anharmonicity, the long free paths of sound waves, any electrons' heat and a film's interfaces are left out.", "known_error": "It usually reads low, and it failed its check on films. For about 55 bulk oxide glasses at room temperature, it gave a median 0.8 of the measured value, and 0.65 to 1.1 for eight in ten. About a quarter of those were measured as diffusivities, which we multiplied by our own heat capacities. For 19 oxide and nitride films the median was 0.8 too, but that range was 0.5 to 1.6, and it predicted the changes between one laboratory's films no better than assuming none. In–Zn and In–Ga–Zn oxides read 0.45 to 0.75, and no oxide of Hf or Zr could be checked. Other temperatures are nearly unchecked, and the cold values can be much lower still, as Si₃N₄'s was at 100 K.", "at_300_k_w_per_m_k": 0.422, "along_x_y_and_z_at_300_k_w_per_m_k": [0.397, 0.461, 0.408], "by_temperature_w_per_m_k": {"100 K": 0.236, "150 K": 0.309, "200 K": 0.362, "250 K": 0.398, "300 K": 0.422, "400 K": 0.451, "500 K": 0.467, "600 K": 0.476}}, "dielectric_response": {"method": "Perturbation theory in r²SCAN+rVV10 by our DFT code, on a shifted 2×2×2 mesh, with the ions' part from the harmonic modes at Γ. One soft mode can dominate that part in a cell.", "known_error": "These weren't themselves checked against measurements. In 356 oxide cells both constants were a median 2% above those of a method in VASP, whose static constant erred by about 25% against measured oxides. That one was 1.6 to 1.8 times too high for five of nine films with much La or Zr, and only 0.4 to 0.6 of the four highest measured constants, those of Nb₂O₅, SrTa₂O₆, LaLuO₃ and a bismuth borate.", "electronic_dielectric_constant": 4.62, "static_dielectric_constant": 18.9, "mean_born_charges_e": {"Bi": 3.74, "Ga": 2.99, "O": -2.41, "Pb": 2.89}}, "run_times": ["r²SCAN+rVV10 relaxation, perturbation theory with a field and Allen–Feldman sums in our DFT code (103 atoms): 884 s on 16 vCPUs (AMD EPYC)."]}